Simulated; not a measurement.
{"formula": "Cs2V4O9", "space_group": "P4_2/m", "property": "band gap", "method": {"name": "HSE06, without phonons or spin–orbit coupling", "program": "dft", "known_error": "In our tests on seven magnetic oxides of Ti or V, HSE06's gap was 0.9 to 2.2 eV wider than the measured one."}, "notes": ["Whether the gap is direct is judged in the zone of the magnetic cell, which is twice as large as the crystal's primitive cell and folds its bands.", "Excitations within a partly filled d shell can absorb light far below this gap.", "The remaining notes are on the crystal's structure and ground state.", "r²SCAN+U can choose the wrong magnetic order, or give one to a crystal that really has none.", "A U can give moments to a compound with one d electron that really has none, as it does the metal SrVO₃, and VO₂, whose ions really pair."], "caution": "The crystal's structure or ground state is in some doubt; see the notes after the results.", "values": {"band_gap_eV": 3.8, "gap_type": "direct", "least_direct_gap_eV": 3.8, "sizes_of_the_largest_moments_within_atomic_spheres_μB": {"V": 0.69}}, "structure": {"cell": {"a": 5.731, "c": 15.281}, "sites": [["Cs", "4j", 0.2516, 0.2707, 0], ["V", "8k", 0.1426, 0.2897, 0.2983], ["O", "2e", 0, 0, 0.25], ["O", "8k", 0.1849, 0.621, 0.2828], ["O", "8k", 0.2149, 0.2362, 0.3994]], "relaxed_in": "r²SCAN+U (U = 1 eV on V)", "starting_structure": "a calculated one from the Materials Project"}, "ground_state": {"method": "r²SCAN+U", "program": "dft", "energy_above_hull_meV_per_atom": 0, "band_gap_eV": 2.21, "magnetic_order": "antiferromagnetic", "kind_of_order_is_decided_in_this_method": false}, "notes_on_the_results": {"notes": ["The remaining notes are on the crystal's structure and ground state.", "The magnetic order is undecided, since the lowest states are too close to rank with confidence."]}, "run_times": {"this_property": ["HSE06 single point with band energies (60 atoms, 4 k-points, bands at 5 k-points, spin-polarised): 2.9 min on 32 vCPUs (AMD EPYC)."]}}